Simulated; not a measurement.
{"series": "Binding of C₅H₁₀NO₂S⁻, to give M(II) with 1 × L-methioninate, at a net charge of +1", "what_changes": "the element M", "about": "These values are gathered from the members' own records, and the series may have further members that aren't given here. A pair of members is compared in the methods that have both. The methods disagree on it if two put it in opposite orders, each by more than any stated margin, and it's otherwise too close to tell if one is within that margin. Signs are counted likewise. A percentage is null where the mean size is within the margin. Agreement between methods doesn't show that they're right.", "quantities": [{"quantity": "log₁₀ K of binding, with 12 outer waters", "methods_and_checks": ["Single points in def2-TZVPD and SMD water, with any CCSD(T) in a local approximation (DLPNO) and near its basis limit, on B3LYP-D4's structures and vibrations of the lowest forms that a learned potential proposed, at 25 °C. Any CCSD(T) has ωB97M-V's outer waters. All methods share their arrangements, which scatter by about 6 kJ/mol a solute, so small differences between members may be chance. Against 553 binding constants that were measured, or follow from measured constants, ωB97M-V's values with 12 outer waters were 2.5 powers of ten off on average (50% of their mean size), with a mean error of +1.8. The other methods' average misses were: PBE0-D3(BJ) 3.3, r²SCAN-D4 2.9, CCSD(T) 2.5 (on 131). Between like-charged cases that differ only in the ion or the ligand, the 2741 changes were off by 67% of their measured mean size, and 92% of the 1754 of a power of ten or more had the right sign. Within one oxidation state, the 2708 changes were off by 67% of their measured mean size, and 92% of the 1736 of a power of ten or more had the right sign. The check of ωB97M-V, whose marks were 2 powers of ten, 50% and 85%, was missed."], "members": [{"member": "Co", "note": "[Co(H₂O)₆]²⁺ + C₅H₁₀NO₂S⁻ ⇌ [Co(C₅H₁₀NO₂S)(H₂O)₃]⁺ + 3 H₂O.", "ωB97M-V": 9.6, "PBE0-D3(BJ)": 12.2, "r²SCAN-D4": 10.7}, {"member": "Ni", "note": "[Ni(H₂O)₆]²⁺ + C₅H₁₀NO₂S⁻ ⇌ [Ni(C₅H₁₀NO₂S)(H₂O)₃]⁺ + 3 H₂O.", "ωB97M-V": 9.6, "PBE0-D3(BJ)": 12.5, "r²SCAN-D4": 11.2}, {"member": "Cu", "note": "[Cu(H₂O)₆]²⁺ + C₅H₁₀NO₂S⁻ ⇌ [Cu(C₅H₁₀NO₂S)(H₂O)₃]⁺ + 3 H₂O.", "ωB97M-V": 12.3, "PBE0-D3(BJ)": 14.0, "r²SCAN-D4": 12.4}, {"member": "Zn", "note": "[Zn(H₂O)₆]²⁺ + C₅H₁₀NO₂S⁻ ⇌ [Zn(C₅H₁₀NO₂S)(H₂O)₃]⁺ + 3 H₂O.", "ωB97M-V": 7.8, "PBE0-D3(BJ)": 9.3, "r²SCAN-D4": 7.0}], "agreement": {"margin": 0.5, "all methods": {"on_each_member's_sign": {"agree": 4, "disagree": 0}, "on_each_pair's_order": {"agree": 5, "disagree": 0, "too_close_to_tell": 1}}, "PBE0-D3(BJ) against ωB97M-V": {"on_each_member's_sign": {"agree": 4, "disagree": 0}, "on_each_pair's_order": {"agree": 5, "disagree": 0, "too_close_to_tell": 1}, "mean_difference": 2.17, "mean_absolute_difference_as_percent_of_the_mean_size": 22.1, "mean_absolute_difference_in_changes_between_members_as_percent_of_their_mean_size": 37.8}, "r²SCAN-D4 against ωB97M-V": {"on_each_member's_sign": {"agree": 4, "disagree": 0}, "on_each_pair's_order": {"agree": 5, "disagree": 0, "too_close_to_tell": 1}, "mean_difference": 0.5, "mean_absolute_difference_as_percent_of_the_mean_size": 9.2, "mean_absolute_difference_in_changes_between_members_as_percent_of_their_mean_size": 60.7}}}, {"quantity": "log₁₀ K of binding, with no outer waters", "methods_and_checks": ["Single points in def2-TZVPD and SMD water, with any CCSD(T) in a local approximation (DLPNO) and near its basis limit, on B3LYP-D4's structures and vibrations of the lowest forms that a learned potential proposed, at 25 °C. Each species' form was chosen by ωB97M-V, allowing for outer waters, and so needn't be its lowest without them, or in another method. Against 553 binding constants that were measured, or follow from measured constants, ωB97M-V's values with no outer waters were 9.3 powers of ten off on average (185% of their mean size), with a mean error of +9.3. The other methods' average misses were: PBE0-D3(BJ) 10.0, r²SCAN-D4 10.1, LC-ωPBE-D3(BJ) 10.4, CCSD(T) 9.1 (on 188). Between like-charged cases that differ only in the ion or the ligand, the 2741 changes were off by 121% of their measured mean size, and 93% of the 1754 of a power of ten or more had the right sign. Within one oxidation state, the 2708 changes were off by 120% of their measured mean size, and 93% of the 1736 of a power of ten or more had the right sign. The check of ωB97M-V, whose marks were 2 powers of ten, 50% and 85%, was missed."], "members": [{"member": "Co", "note": "[Co(H₂O)₆]²⁺ + C₅H₁₀NO₂S⁻ ⇌ [Co(C₅H₁₀NO₂S)(H₂O)₃]⁺ + 3 H₂O.", "ωB97M-V": 15.8, "PBE0-D3(BJ)": 17.8, "r²SCAN-D4": 17.1, "LC-ωPBE-D3(BJ)": 19.6}, {"member": "Ni", "note": "[Ni(H₂O)₆]²⁺ + C₅H₁₀NO₂S⁻ ⇌ [Ni(C₅H₁₀NO₂S)(H₂O)₃]⁺ + 3 H₂O.", "ωB97M-V": 17.8, "PBE0-D3(BJ)": 19.7, "r²SCAN-D4": 19.5, "LC-ωPBE-D3(BJ)": 21.9}, {"member": "Cu", "note": "[Cu(H₂O)₆]²⁺ + C₅H₁₀NO₂S⁻ ⇌ [Cu(C₅H₁₀NO₂S)(H₂O)₃]⁺ + 3 H₂O.", "ωB97M-V": 20.5, "PBE0-D3(BJ)": 22.7, "r²SCAN-D4": 22.5, "LC-ωPBE-D3(BJ)": 24.8}, {"member": "Zn", "note": "[Zn(H₂O)₆]²⁺ + C₅H₁₀NO₂S⁻ ⇌ [Zn(C₅H₁₀NO₂S)(H₂O)₃]⁺ + 3 H₂O.", "ωB97M-V": 14.3, "PBE0-D3(BJ)": 16.1, "r²SCAN-D4": 14.4, "LC-ωPBE-D3(BJ)": 17.6}], "agreement": {"margin": 0.5, "all methods": {"on_each_member's_sign": {"agree": 4, "disagree": 0}, "on_each_pair's_order": {"agree": 6, "disagree": 0}}, "PBE0-D3(BJ) against ωB97M-V": {"on_each_member's_sign": {"agree": 4, "disagree": 0}, "on_each_pair's_order": {"agree": 6, "disagree": 0}, "mean_difference": 1.97, "mean_absolute_difference_as_percent_of_the_mean_size": 11.5, "mean_absolute_difference_in_changes_between_members_as_percent_of_their_mean_size": 6.3}, "r²SCAN-D4 against ωB97M-V": {"on_each_member's_sign": {"agree": 4, "disagree": 0}, "on_each_pair's_order": {"agree": 6, "disagree": 0}, "mean_difference": 1.27, "mean_absolute_difference_as_percent_of_the_mean_size": 7.5, "mean_absolute_difference_in_changes_between_members_as_percent_of_their_mean_size": 29.6}, "LC-ωPBE-D3(BJ) against ωB97M-V": {"on_each_member's_sign": {"agree": 4, "disagree": 0}, "on_each_pair's_order": {"agree": 6, "disagree": 0}, "mean_difference": 3.88, "mean_absolute_difference_as_percent_of_the_mean_size": 22.7, "mean_absolute_difference_in_changes_between_members_as_percent_of_their_mean_size": 16.0}}}, {"quantity": "the product's shortest bond from the centre to that ligand, in Å", "methods_and_checks": ["B3LYP-D4 in C-PCM water, with no outer waters. Each species' form was chosen by ωB97M-V, allowing for outer waters, and so needn't be its lowest without them, or in another method."], "members": [{"member": "Co", "note": "In [Co(C₅H₁₀NO₂S)(H₂O)₃]⁺.", "B3LYP-D4": 2.078}, {"member": "Ni", "note": "In [Ni(C₅H₁₀NO₂S)(H₂O)₃]⁺.", "B3LYP-D4": 2.05}, {"member": "Cu", "note": "In [Cu(C₅H₁₀NO₂S)(H₂O)₃]⁺.", "B3LYP-D4": 1.99}, {"member": "Zn", "note": "In [Zn(C₅H₁₀NO₂S)(H₂O)₃]⁺.", "B3LYP-D4": 2.097}]}]}